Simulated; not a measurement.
{"formula": "BaRhGe3", "space_group": "I4mm", "property": "relaxed structure and formation energy", "method": {"name": "r²SCAN", "program": "dft", "known_error": "On alloys and other crystals with few anions or none in our tests, it missed measured formation enthalpies by 0.05 eV per atom and volumes by 1.5% on average."}, "notes": ["A learned potential took the relaxation's first steps, and DFT finished it. No distortion of lower symmetry was looked for, except any that an order of spins or orbitals brings, so the crystal may be unstable against one.", "The hull is built from a list of measured and predicted phases of these elements, in the same method. Most of those were relaxed by a learned potential and then loosely by DFT, which in a few left the potential's cell as it was.", "In our tests the cohesive energies of 22 transition metals missed by 0.4 eV per atom on average, and a compound carries its elements' errors in proportion.", "The states at the Fermi level are averaged over about 0.1 eV.", "A label such as Ge1 counts that element's sites, in the structure's order.", "The formation energy is relative to bcc Ba, fcc Rh and diamond Ge.", "Our list of phases has no other structure of this formula, so none was compared."], "values": {"formation_energy_eV_per_atom": -0.591, "energy_above_hull_meV_per_atom": 11, "cohesive_energy_eV_per_atom": 4.41, "band_gap_eV": 0.0, "states_at_fermi_level_per_eV_per_atom": 0.35, "unenhanced_sommerfeld_coefficient_mJ_per_K2_per_mol_of_atoms": 0.83, "density_g_per_cm3": 7.17, "volume_Å3_per_atom": 21.21, "magnetic_order": "none", "dimensions_of_bonding": 3, "is_polar": true, "nearest_neighbours_Å": {"Rh–Ge": 2.5, "Ba–Ge": 3.35}, "neighbours": {"Ba": "12 Ge (4 at 3.35, 4 at 3.42 and 4 at 3.45 Å) and 5 Rh (4 at 3.56 and 1 at 3.60 Å)", "Rh": "5 Ge (4 at 2.50 and 1 at 2.51 Å) and 5 Ba (4 at 3.56 and 1 at 3.60 Å)", "Ge1": "1 Rh at 2.51 Å, 4 Ge at 2.77 Å and 4 Ba at 3.35 Å", "Ge2": "2 Rh at 2.50 Å (131° apart), 2 Ge at 2.77 Å and 4 Ba (2 at 3.42 and 2 at 3.45 Å) [4 more Ge at 3.21 Å]"}, "lowest_mixture_of_other_formulas": [{"formula": "BaGe2", "space_group": "Pnma", "share_of_atoms": 0.6, "formation_energy_eV_per_atom": -0.631, "structure_is_from": "the Materials Project"}, {"formula": "RhGe", "space_group": "Pnma", "share_of_atoms": 0.4, "formation_energy_eV_per_atom": -0.558, "structure_is_from": "the Materials Project"}], "energy_above_that_mixture_meV_per_atom": 11}, "structure": {"cell": {"a": 4.54, "c": 10.291}, "sites": [["Ba", "2a", 0, 0, 0], ["Rh", "2a", 0, 0, 0.3497], ["Ge", "2a", 0, 0, 0.5938], ["Ge", "4b", 0, 0.5, 0.2481]], "relaxed_in": "r²SCAN", "before_relaxation": {"source": "a calculated one from the Materials Project", "space_group": "I4mm", "cell": {"a": 4.551, "c": 10.301}, "sites": [["Ba", "2a", 0, 0, 0], ["Rh", "2a", 0, 0, 0.3494], ["Ge", "2a", 0, 0, 0.5929], ["Ge", "4b", 0, 0.5, 0.2481]]}}, "notes_on_the_results": {"notes": ["The relaxed crystal is itself among the listed phases, one from the Materials Project, and the Materials Project or the COD lists a sample in its space group.", "No lower state came from starting with parallel or opposed spins."]}, "run_times": {"relaxation_and_ground_state": ["r²SCAN single point, 7 runs: from 8 s (5 atoms, 75 k-points, spin-polarised) to 59 s (10 atoms, 144 k-points, spin-polarised, light settings) on 4 vCPUs (AMD EPYC), summing to 2.5 min.", "r²SCAN single point (10 atoms, 144 k-points, spin-polarised, light settings): 27 s on 16 vCPUs (AMD EPYC).", "r²SCAN relaxation (5 atoms, 400 k-points, 4 steps): 51 s on 4 vCPUs (AMD EPYC).", "r²SCAN single point with band energies (5 atoms, 400 k-points, bands at 199 k-points): 13 s on 4 vCPUs (AMD EPYC).", "Together these used 21 vCPU-minutes."]}}